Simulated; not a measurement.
{"material": "amorphous Fe₇₇P₁₈Cr₅", "nominal_atomic_percent": {"Cr": 5.0, "Fe": 77.0, "P": 18.0}, "how_its_cells_were_made": "The learned potential PET-OMat-S 1.0 cooled 4 melts of about 100 atoms (starting temperature 1400 to 1500 K) at 16 to 17 K/ps, with its pressure corrected to DFT's, to 45% of their starting temperature, and then to 300 K in a few ps. VASP, in r²SCAN at one k-point, with collinear spin from a ferromagnetic start, then relaxed each glass's atoms and volume at 0 K. So fast a quench leaves more disorder than a real glass has, and the composition may really crystallise or unmix.", "cell": "Number 4 of 4. One cell's values scatter about the glass's.", "atoms_in_the_cell": {"Cr": 5, "Fe": 77, "P": 18}, "structure": {"method": "A learned potential's quench, relaxed in r²SCAN by VASP.", "cubic_cell_side_angstrom": 10.597, "positions_angstrom": {"Cr": [[1.09, 5.79, 4.58], [8.6, 8.57, 9.32], [5.82, 4.08, 8.21], [0.71, 10.27, 2.97], [6.67, 10.03, 2.69]], "Fe": [[2.11, 10.56, 0.6], [2.28, 1.12, 6.61], [6.11, 3.87, 3.04], [9.93, 5.45, 2.21], [8.66, 0.74, 5.95], [10.28, 0.91, 1.1], [6.7, 1.65, 4.11], [9.66, 1.58, 3.66], [10.39, 9.06, 0.77], [6.91, 2.01, 9.57], [2.72, 9.53, 5.51], [2.26, 8.38, 1.52], [10.24, 3.15, 1.67], [10.19, 6.48, 8.52], [8.65, 6.43, 0.01], [3.76, 3.86, 2.29], [6.18, 10.06, 9.26], [9.65, 9.37, 7.27], [4.03, 8.29, 3.47], [8.37, 4.62, 8.97], [4.71, 5.99, 1.34], [4.59, 6.4, 9.12], [3.88, 4.42, 10.1], [9.52, 6.9, 4.2], [6.46, 1.32, 6.8], [4.33, 0.85, 10.12], [1.79, 5.33, 9.11], [8.05, 4.02, 0.71], [0.41, 10.59, 5.42], [5.83, 4.02, 5.55], [8.07, 3.17, 5.22], [2.81, 2.8, 8.4], [7.81, 1.82, 1.81], [3.81, 8.82, 9.76], [0.1, 1.32, 7.72], [3.54, 4.56, 4.73], [8.43, 2.78, 7.52], [7.65, 5.48, 4.57], [10.11, 3.97, 4.25], [3.16, 6.91, 5.33], [4.55, 0.36, 4.76], [6.34, 7.76, 0.01], [2.36, 1.69, 4.34], [8.35, 0.44, 8.4], [2.44, 0.27, 8.89], [3.56, 5.01, 7.23], [4.14, 2.54, 6.34], [0.51, 7.83, 6.18], [1.75, 4.47, 0.9], [8.46, 8.02, 1.91], [3.09, 7.89, 7.56], [7.1, 6.65, 8.51], [2.6, 6.19, 2.64], [8.48, 7.21, 6.49], [8.22, 10.46, 0.21], [9.08, 9.26, 4.66], [7.18, 9.17, 7.0], [5.15, 6.16, 3.84], [4.35, 1.32, 2.2], [4.51, 9.54, 1.3], [7.24, 5.89, 2.12], [10.57, 10.51, 9.53], [9.8, 5.13, 6.35], [4.38, 10.31, 7.44], [1.73, 1.91, 2.04], [5.58, 3.1, 0.7], [7.05, 7.81, 4.4], [1.6, 3.62, 6.11], [5.04, 8.61, 5.68], [1.25, 8.35, 9.35], [1.47, 8.25, 4.06], [1.08, 2.36, 10.12], [1.57, 3.88, 3.28], [5.6, 6.38, 6.43], [0.55, 6.65, 0.39], [9.27, 2.27, 9.91], [0.16, 3.76, 8.16]], "P": [[6.13, 0.67, 0.76], [10.26, 2.45, 5.85], [7.54, 5.0, 6.84], [3.19, 2.5, 0.46], [4.56, 2.6, 4.11], [6.75, 10.17, 5.05], [5.97, 7.85, 2.28], [4.96, 1.89, 8.34], [2.84, 6.72, 0.02], [1.41, 5.89, 6.95], [8.34, 3.76, 2.95], [5.4, 8.21, 8.07], [6.35, 5.27, 10.31], [8.96, 10.27, 2.48], [2.98, 10.26, 3.01], [0.21, 7.55, 2.41], [1.29, 9.67, 7.42], [10.26, 4.58, 10.34]]}}, "density": {"method": "The volume that VASP's r²SCAN gave after the learned potential's quench.", "known_error": "Against 31 measured amorphous metals it was 3% high on average, and its root-mean-square error in a change was 9%.", "g_per_cm3": 7.14}}